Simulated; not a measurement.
{"formula": "NaPb2LaS4", "space_group": "I4/mmm", "property": "lattice thermal conductivity", "of": {"temperature_K": 300}, "method": {"name": "the phonons' Boltzmann equation with three-phonon, four-phonon and isotope scattering, and wave-like tunnelling between branches, on forces from r²SCAN+rVV10", "program": "The DFT code, phono3py 4.13 and FourPhonon 1.3, with our own scripts for the force constants", "known_error": "In our test of r²SCAN near 300 K on 7 crystals with such strongly damped phonons, it was typically a factor of 1.4 from the measured value, and mostly too low."}, "notes": ["The crystal is taken as perfectly ordered, and any mixing of its elements on one kind of site, as in a solid solution, would usually lower the conductivity, and greatly if their masses differ widely.", "The conductivity is a mean over directions, for the perfect lattice as it is at 0 K, whether or not that survives to this temperature.", "The force constants were fitted to the forces in 90 randomly displaced supercells, with Born charges found by perturbation theory with r²SCAN.", "The strongest bonds set the cubic forces' share, which says little of a loosely held atom.", "The carriers' medians are weighted by the heat that each mode carries, and that of the free path needn't be the product of the other two. These medians follow whichever modes still carry the heat, so more scattering can raise them.", "Branches are counted from the lowest at each wavevector.", "The phonons' mesh has 1,210 wavevectors, and a listed mode's share of the heat is that of all its equivalent wavevectors together. The modes nearest Γ also stand for the longer waves that the mesh misses, so their shares, and those of the lowest frequencies, depend on the mesh. The four-phonon rates are sampled at random, so the lifetime and share of a mode that is scattered mostly that way can be far off.", "Tunnelling between branches is in the conductivity, and is left out of the shares of the heat and of the medians.", "An element's sites are numbered in the order in which the structure lists them.", "Wavevectors q are in the reciprocal axes of the conventional cell.", "The vibrations are calculated without spin–orbit coupling, which can shift them with such heavy atoms.", "The remaining notes are on the crystal's structure and ground state.", "Without spin–orbit coupling, the gap in r²SCAN+rVV10 of a compound of Pb, Bi or Po can be far wider than the real one, as it is in PbTe and Bi₂Te₃.", "With spin–orbit coupling a gap in r²SCAN+rVV10 is usually too narrow, so it needn't be nearer the real one than the gap without."], "caution": "Some of these results are doubtful; see the notes after them.", "structure": {"cell": {"a": 5.87, "c": 11.856}, "sites": [["Na", "2a", 0, 0, 0], ["Pb", "4d", 0, 0.5, 0.25], ["La", "2b", 0, 0, 0.5], ["S", "4c", 0, 0.5, 0], ["S", "4e", 0, 0, 0.2567]], "relaxed_in": "r²SCAN+rVV10", "starting_structure": "a calculated one from the Alexandria database"}, "values": {"conductivity_W_per_m_K": 2.3, "conductivity_by_axis_W_per_m_K": {"a": 2.4, "b": 2.4, "c": 2.0}, "isotopically_pure_conductivity_W_per_m_K": 2.3, "conductivity_in_100_nm_grains_W_per_m_K": 1.7, "conductivity_by_axis_within_one_100_nm_grain_W_per_m_K": {"a": 1.9, "b": 1.9, "c": 1.4}, "frequency_below_which_heat_is_carried_in_100_nm_grains_cm-1": {"50%": 73, "90%": 162}, "percent_of_heat_by_the_lowest_three_branches_in_100_nm_grains": 42, "lattice_thermal_diffusivity_mm2_per_s": 1.5, "isochoric_heat_capacity_MJ_per_m3_K": 1.55, "heat_carriers": {"median_free_path_nm": 9.8, "median_speed_km_per_s": 1.7, "median_lifetime_ps": 6.2, "percent_of_heat_capacity_that_carries_half_the_heat": 2.5}, "frequency_below_which_heat_is_carried_cm-1": {"50%": 42, "90%": 159}, "percent_of_heat_by_frequency_cm-1": {"0 to 20": 23, "20 to 40": 25, "40 to 60": 10, "60 to 80": 7, "80 to 100": 8, "100 to 120": 3, "120 to 140": 9, "140 to 160": 6, "160 to 180": 5, "over 180": 4}, "percent_of_heat_by_branch": {"1": 32, "2": 15, "3": 9, "4": 2, "5": 1, "6": 2, "7 to 24": 38}, "modes_that_carry_the_most_heat": [{"branch": 1, "at": "q = (1/11, 0, 1/5)", "equivalent_wavevectors": 8, "frequency_cm-1": 14, "speed_km_per_s": 1.8, "lifetime_ps": 140, "percent_of_heat": 4.7}, {"branch": 1, "at": "q = (1/11, 0, 0)", "equivalent_wavevectors": 4, "frequency_cm-1": 9, "speed_km_per_s": 1.6, "lifetime_ps": 270, "percent_of_heat": 4.4}, {"branch": 2, "at": "q = (1/11, 0, 0)", "equivalent_wavevectors": 4, "frequency_cm-1": 10, "speed_km_per_s": 1.8, "lifetime_ps": 180, "percent_of_heat": 3.6}, {"branch": 2, "at": "q = (0, 0, 1/5)", "equivalent_wavevectors": 2, "frequency_cm-1": 10, "speed_km_per_s": 1.7, "lifetime_ps": 290, "percent_of_heat": 2.8}, {"branch": 1, "at": "q = (0, 0, 1/5)", "equivalent_wavevectors": 2, "frequency_cm-1": 10, "speed_km_per_s": 1.7, "lifetime_ps": 290, "percent_of_heat": 2.8}, {"branch": 1, "at": "q = (1/11, 1/11, 0)", "equivalent_wavevectors": 4, "frequency_cm-1": 12, "speed_km_per_s": 1.6, "lifetime_ps": 130, "percent_of_heat": 1.8}, {"branch": 1, "at": "q = (1/11, 0, 2/5)", "equivalent_wavevectors": 8, "frequency_cm-1": 21, "speed_km_per_s": 1.6, "lifetime_ps": 73, "percent_of_heat": 1.6}, {"branch": 1, "at": "q = (2/11, 0, 1/5)", "equivalent_wavevectors": 8, "frequency_cm-1": 21, "speed_km_per_s": 1.6, "lifetime_ps": 71, "percent_of_heat": 1.5}], "heat_capacity_weighted_anharmonic_linewidth_percent_of_frequency": 5.9, "cubic_forces_at_classical_thermal_displacements_percent_of_harmonic": 22, "four_phonon_percent_of_heat_carrying_phonons_scattering": 16, "tunnelling_percent_of_conductivity": 11}, "ground_state": {"method": "r²SCAN+rVV10", "program": "dft", "energy_above_hull_meV_per_atom": 0, "magnetic_order": "none"}, "notes_on_the_results": {"notes": ["The conductivity would be 20% higher without four-phonon scattering, and 3% lower in the relaxation-time approximation.", "Our own correction for the longest sound waves, which phono3py's mesh samples poorly, gives 9% of the conductivity.", "The grains' walls are taken to scatter every phonon. The conductivity in grains includes 0.25 W/(m K) of tunnelling, which was calculated again with the walls' scattering added to the modes' widths. The values by axis within one grain include tunnelling.", "Tunnelling isn't calculated again for the mean values without four-phonon scattering and with one isotope of each element, but is held at 0.25 W/(m K).", "By the fitted force constants, the lowest optical mode at Γ is 58 cm⁻¹, moving the atoms mostly perpendicular to c, with 49% of its kinetic energy on La, 36% on Pb and 11% on S (11% on S1); and the lowest mode of the waves that double the cell, at the zone-boundary point q = (0, 0, 1), is 38 cm⁻¹, moving the atoms mostly perpendicular to c, with 92% of its kinetic energy on Pb. Under 40 cm⁻¹ the fit can be off by tens of cm⁻¹, and can hide a weak instability. A mode can be low because its atoms are heavy, so these shares needn't show which atom is held most loosely.", "At 300 K its phonons are strongly damped. Heat then also shifts their frequencies, which is left out, and can change the value by a third or more.", "A separate calculation of its harmonic spectrum, by frozen waves, found no imaginary mode at its own wavevectors."]}, "run_times": {"this_property": ["Drawing of randomly displaced supercells: 1 s on 4 vCPUs (AMD EPYC).", "r²SCAN+rVV10 single point, 94 runs: from 10 s (40 atoms, 9 k-points) to 43 s (40 atoms, 32 k-points) on 16 vCPUs (Intel Xeon), summing to 39 min.", "r²SCAN DFPT permittivity and Born charges with their ground state (8 atoms, 147 k-points, 8×8×8 k-mesh for the density and further k-points of its own for the field's response): 63 s on 16 vCPUs (Intel Xeon).", "phono3py and FourPhonon, phonon Boltzmann transport with three-phonon scattering and randomly sampled four-phonon processes, after a fit of force constants to given forces (8 atoms, 1,210 three-phonon q-points): 3.8 min on 16 vCPUs (AMD EPYC).", "Together these used 12 vCPU-hours."]}}